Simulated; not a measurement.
{"formula": "LiIn5O8", "space_group": "F-43m", "property": "Bader charges", "method": {"name": "r²SCAN, with Bader's analysis of the density", "program": "our DFT code", "known_error": "In our tests on over 100 crystals, our DFT code's and VASP's mean charges of an element differed by 0.01 e in the median, and by about 0.3 e at most, in perchlorates, where our DFT code's match a calculation with all the electrons."}, "notes": ["A Bader charge is not an oxidation state: in a salt it's usually smaller, and in an alloy it also counts how the atoms share the space.", "Our own script averages the atoms' charges, and gives any maximum of the density on a bond between two like atoms of a non-metal or metalloid to those atoms.", "The remaining notes are on the crystal's structure and ground state.", "The gap of an oxide of Zn, Cd, In or tetravalent Sn in r²SCAN is often half the real one."], "structure": {"cell": {"a": 9.034}, "sites": [["Li", "4a", 0, 0, 0], ["In", "4c", 0.25, 0.25, 0.25], ["In", "16e", 0.6283, 0.6283, 0.6283], ["O", "16e", 0.384, 0.384, 0.384], ["O", "16e", 0.8669, 0.8669, 0.8669]], "relaxed_in": "r²SCAN", "starting_structure": "a calculated one from the Alexandria database"}, "values": {"mean_charges_e": {"Li": 0.91, "In": 1.92, "O": -1.31}, "mean_basin_volumes_Å3": {"Li": 3.5, "In": 12.4, "O": 14.9}}, "ground_state": {"method": "r²SCAN", "program": "our DFT code", "energy_above_hull_meV_per_atom": 56, "magnetic_order": "none"}, "run_times": {"this_property": ["Our DFT code, r²SCAN single point with Bader charges (14 atoms, 6×6×6 k-mesh): 21 s on 4 vCPUs (Intel Xeon)."]}}